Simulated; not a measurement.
{"formula": "NdNi2P2", "space_group": "I4/mmm", "property": "Bader charges", "method": {"name": "r²SCAN, with Bader's analysis of the density", "program": "our DFT code", "known_error": "In our tests on ten compounds of lanthanides with 4f in the core, our DFT code's charge on the lanthanide was 0.03 to 0.08 e higher than VASP's, and no other element's differed by more."}, "notes": ["A Bader charge is not an oxidation state: in a salt it's usually smaller, and in an alloy it also counts how the atoms share the space.", "Our own script averages the atoms' charges, and gives any maximum of the density on a bond between two like atoms of a non-metal or metalloid to those atoms.", "Electrons between the atoms, as in an electride, count as an atom's unless the density has a maximum there.", "The remaining notes are on the crystal's structure and ground state.", "Nd is calculated as trivalent, with its 4f electrons held in the core, so their moment and levels are left out. Its PAW file is pslibrary's, regenerated with an added f projector that was set by agreement with VASP."], "values": {"mean_charges_e": {"Nd": 1.58, "Ni": -0.01, "P": -0.78}, "mean_basin_volumes_Å3": {"Nd": 17.5, "Ni": 11.5, "P": 16.6}}, "structure": {"cell": {"a": 3.943, "c": 9.492}, "sites": [["Nd", "2a", 0, 0, 0], ["Ni", "4d", 0, 0.5, 0.25], ["P", "4e", 0, 0, 0.3702]], "relaxed_in": "r²SCAN", "starting_structure": "a calculated one from the Materials Project"}, "ground_state": {"method": "r²SCAN", "program": "our DFT code", "energy_above_hull_meV_per_atom": 0, "magnetic_order_without_4f_moments": "none"}, "run_times": {"this_property": ["Our DFT code, r²SCAN single point with Bader charges (5 atoms, 1,200 k-points): 18 s on 4 vCPUs (Intel Xeon)."]}}